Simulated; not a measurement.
{"formula": "UAs", "space_group": "R-3m", "property": "relaxed structure and formation energy", "method": {"name": "r²SCAN", "program": "dft", "known_error": "On compounds of Pa to Cm in our tests, with or without rVV10, it missed over 50 measured formation enthalpies by 0.07 to 0.08 eV per atom and 147 volumes by 2.2% on average."}, "notes": ["A learned potential took the relaxation's first steps, and DFT finished it. No distortion of lower symmetry was looked for, except any that an order of spins or orbitals brings, so the crystal may be unstable against one.", "The values with spin–orbit coupling rest on a further run, with no atom moved and the spins started along c. All the others leave it out. With Pa to Cm we haven't tested the coupling's effect on the formation energy against measurement, and it can differ much between functionals and between programs.", "The hull is built from a list of measured and predicted phases of these elements, in the same method. Most of those were relaxed by a learned potential and then loosely by DFT, which in a few left the potential's cell as it was.", "In our tests the cohesive energies of Th to Cm missed by up to 1 eV per atom.", "The states at the Fermi level are averaged over about 0.1 eV.", "A partly filled 5f shell has several states in r²SCAN, and a calculation can end in one that is up to 0.1 eV per atom above the lowest, with another gap and another ranking of the magnetic orders. In our tests, r²SCAN's volumes for metals with moments on uranium ran from 4% too small to 7% too large. An order of the 5f electrons can distort a crystal far more here than it really does: in our tests it strained a cubic one by 3.5%.", "The moments on uranium are the spins alone, without the orbital moment, which opposes the spin and is usually as large or larger. The real moments on uranium, and their order, may be quite different, and in many such metals they vanish.", "Uranium has no stable isotope, so this crystal is radioactive.", "DFT can miss strong correlation in the 5f bands of uranium, so the real states at the Fermi level may be quite different.", "r²SCAN can give a metal moments that are too large, or that the real one lacks, and can choose the wrong order."], "caution": "Some of these results are doubtful; see the notes after them.", "structure": {"cell": {"a": 4.079, "c": 10.694}, "sites": [["U", "3a", 0, 0, 0], ["As", "3b", 0, 0, 0.5]], "relaxed_in": "r²SCAN", "before_relaxation": {"source": "a measured one from the Crystallography Open Database", "space_group": "Fm-3m", "cell": {"a": 5.766}, "sites": [["U", "4a", 0, 0, 0], ["As", "4b", 0.5, 0.5, 0.5]]}}, "values": {"formation_energy_eV_per_atom": -1.202, "energy_above_hull_meV_per_atom": 0, "cohesive_energy_eV_per_atom": 5.37, "band_gap_eV": 0.0, "states_at_fermi_level_per_eV_per_atom": 0.57, "unenhanced_sommerfeld_coefficient_mJ_per_K2_per_mol_of_atoms": 1.35, "density_g_per_cm3": 10.12, "volume_Å3_per_atom": 25.68, "magnetic_order": "ferromagnetic", "kind_of_order_is_decided_in_this_method": false, "net_moment_μB_per_formula_unit": 2.81, "formation_energy_with_spin_orbit_eV_per_atom": -1.196, "band_gap_with_spin_orbit_eV": 0.0, "states_at_fermi_level_with_spin_orbit_per_eV_per_atom": 0.77, "dimensions_of_bonding": 3, "is_polar": false, "nearest_neighbours_Å": {"U–As": 2.95}, "neighbours": {"U": "6 As at 2.95 Å [UAs₆ octahedron]", "As": "6 U at 2.95 Å"}, "lowest_mixture_of_other_formulas": [{"formula": "U4As3", "space_group": "I-43d", "share_of_atoms": 0.5, "formation_energy_eV_per_atom": -0.848, "structure_is_by_analogy": true}, {"formula": "U3As4", "space_group": "I-43d", "share_of_atoms": 0.5, "formation_energy_eV_per_atom": -1.077, "structure_is_from": "the Materials Project"}], "energy_above_that_mixture_meV_per_atom": -240}, "measured": ["Measured at an unlisted temperature, in space group Fm-3m: a = 5.766 Å (Wyckoff, Crystal Structures, volume 1, 1963; COD 9008754). The relaxed volume is 7.2% larger. The relaxed crystal is less symmetric than the measured one: its cell's shape differs by strains of up to 4.5%.", "The measured magnetic order is antiferromagnetic, of type IA, with sheets stacked + + − −, by neutron diffraction, on a powder, at low temperature (Lander et al., Physical Review B, 1972).", "The measured ordered moment of its U atoms is 2.2 μB (quoted by Loewenhaupt et al., Journal of Physics C: Solid State Physics, 1982). In U the orbital moment opposes the spin and is often the larger, so the measured moment can't be compared with a calculated spin, and any nearness of the two is chance.", "The measured Néel temperature is 122.8 K, from the heat capacity (Blaise et al., Journal of Low Temperature Physics, 1980).", "A real order can be non-collinear, or repeat over a longer distance than any of the few arrangements that are calculated.", "An ordered moment that is measured by neutrons includes the orbital part, and in an antiferromagnet is lowered by zero-point fluctuations of the spins, while a calculated one is the spin within a sphere.", "Measured on UAs (Fm-3m): Sommerfeld coefficient 26.6 mJ/(K²·mol of atoms).", "Measured on UAs (Fm-3m): Sommerfeld coefficient 26.5 mJ/(K²·mol of atoms) (uncertain, no data below 5 K, specific heat).", "Measured on UAs (Fm-3m): band gap 0 eV (a metal, no gap).", "Measured on UAs (Fm-3m): cohesive energy 1046 kJ/mol (heats of formation).", "Measured on UAs (NaCl type, Fm-3m): density 10.81 g/cm³.", "Measured on UAs (Fm-3m): formation enthalpy -234.3 kJ/mol (298.15 K, National Bureau of Standards selected thermochemical value).", "Measured on UAs (Fm-3m): formation enthalpy -234.3 kJ/mol, or -1.2142 eV/atom (298 K).", "Measured on UAs (Fm-3m): volume 23.96 Å³/atom (diffraction)."], "notes_on_the_results": {"notes": ["Its volume ends 7% larger than in the measured structure from which it began, which is beyond the usual error.", "The crystal's relaxation began in space group Fm-3m with 2 atoms in the primitive cell, and didn't keep that symmetry.", "Through its 6 As, U shares edges with 12 U, and corners with 6 U (U–As–U 180°).", "The formation energy is relative to α-U and black As (not its usual form).", "Learned potentials relaxed some other structures of this formula and put them higher, and DFT didn't calculate them, so one may still be lower.", "The magnetic order is undecided, since the lowest states are too close to rank with confidence.", "Spin–orbit coupling's change in the states at the Fermi level is so large that it may come from a sharp peak in the density of states, and is then unreliable."]}, "run_times": {"relaxation_and_ground_state": ["r²SCAN single point, 10 runs: from 4 s (2 atoms, 6×6×6 k-mesh, spin-polarised) to 58 s (8 atoms, 432 k-points, spin-polarised, light settings) on 4 vCPUs (AMD EPYC), summing to 3.6 min.", "r²SCAN single point, 3 runs (8 atoms, spin-polarised): from 14 s (432 k-points, light settings) to 36 s (1,024 k-points) on 16 vCPUs (AMD EPYC), summing to 83 s.", "r²SCAN relaxation, 3 runs (spin-polarised): from 41 s (2 atoms, 16×16×16 k-mesh, 4 steps) to 51 s (4 atoms, 392 k-points, 6 steps) on 4 vCPUs (AMD EPYC), summing to 2.2 min.", "r²SCAN relaxation, 3 runs (spin-polarised): from 34 s (8 atoms, 196 k-points, 5 steps) to 59 s (8 atoms, 200 k-points, 5 steps) on 16 vCPUs (AMD EPYC), summing to 2.5 min.", "r²SCAN single point with band energies (2 atoms, 16×16×16 k-mesh, bands at 417 k-points, spin-polarised): 63 s on 4 vCPUs (AMD EPYC).", "r²SCAN single point with density of states (2 atoms, 14×14×14 k-mesh, spin-polarised): 42 s on 4 vCPUs (AMD EPYC).", "r²SCAN+SOC single point with density of states (2 atoms, 14×14×14 k-mesh): 64 s on 16 vCPUs (AMD EPYC).", "Together these used 1.8 vCPU-hours."]}}